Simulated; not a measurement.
{"material": "amorphous SiO₂/largely crystalline HfO₂ with an oxide layer of 50% Dy and 50% Ra", "family": "dipole layers between amorphous silica and largely crystalline hafnia", "design": {"dopant": "Dy", "codopant": "Ra", "share": 50}, "added_cations_1e14_per_cm2": {"Dy": 3.63, "Ra": 3.63}, "method": "Learned potentials made this structure. NEP89 quenched the two films, and PET-MAD relaxed them, and then, with every mass set to 25 u, melted the middle of the stack at 5000 K, held it at 3200 K for 4.5 ps, cooled it to 1400 K in 9 ps and then to 100 K, and relaxed it. r²SCAN in our DFT code at 500 eV (PAW, Γ point, dipole correction) then relaxed it for up to 12 steps, towards 0.12 eV/Å. Atoms tagged 0 stayed where the potentials put them, and those tagged 2 moved as one body. The undoped stacks' and crystalline oxides' values were calculated beforehand in our DFT code, with the same PAW files. A threshold shift is the vacuum step of a blank, which is the same stack with a layer of HfO₂, less this stack's. The learned potential is poor for open 4f shells, so it melted Y in place of Dy, and only the DFT relaxation tells the two apart. There Dy is trivalent, with its 4f electrons held in the core, so their levels are left out of the gap.", "check_against_measurements": "This method missed its check: for six elements, differences between mean shifts were 0.32 V off, where 0.25 was allowed and predicting no change gives 0.44. That supports a large change's direction, and not its size. The other quantities are unchecked. Measured with Dy alone, in other stacks: about −0.25 V from a 1 nm cap, of which an unknown share reached the interface (Van Elshocht et al., Journal of Vacuum Science and Technology B 27, 209, 2009). No measured shift was compared for Ra.", "limits": "There is no silicon channel, gate metal or fixed charge, and the layer was put at the interface by hand. The potentials have no explicit long-range electrostatics. PET-MAD's energies favour large dipoles more than r²SCAN's do, so it probably exaggerates differences between layers. The slab's free faces can set its gap. The melt's height is fixed by an assumed volume for each oxide, which the added thickness mostly repeats.", "note": "This is one small glass. Its step scatters from glass to glass by 0.6 to 1.2 V, depending on the layer, so only the mean of many is a prediction. A state's shares are as our DFT code divides it among the atoms, and another division would give other shares.", "caution": "Some of these results are doubtful; see the notes after them.", "zero_of_the_shifts": "The blank only adds HfO₂ to HfO₂, which should shift nothing, yet its vacuum step lies 0.26 ± 0.05 V from that of the stack with no layer, for an unknown cause. So the zero of these shifts is unsure by about that much, and those from the blank were mostly more negative than the measured ones.", "threshold_shift_of_all_cells_V": {"mean": -0.805, "standard_error": 0.084, "cells": 126, "mean_from_the_stack_with_no_layer": -0.534}, "r2SCAN": {"vacuum_step_hafnia_less_silica_eV": -0.492, "slab_gap_eV": 4.317, "highest_filled_state_shares": {"O": 0.95, "Si": 0.0, "Hf": 0.03, "Ra": 0.01, "Dy": 0.01}, "lowest_empty_state_shares": {"O": 0.6, "Si": 0.1, "Hf": 0.22, "Ra": 0.05, "Dy": 0.03}, "threshold_shift_V": -0.524, "largest_force_left_eV_per_angstrom": 0.059, "dopants": {"Dy": {"effective_coordination_number": 5.57, "oxygen_bond_angstrom": 2.274, "share_of_its_oxygens_on_Si": 0.26, "share_of_its_oxygens_on_Hf": 0.68}, "Ra": {"effective_coordination_number": 6.29, "oxygen_bond_angstrom": 2.837, "share_of_its_oxygens_on_Si": 0.27, "share_of_its_oxygens_on_Hf": 0.73}}, "Si_O_Si_bridges": 45, "oxygens_on_one_Si": 6, "O_O_bonds": 0}, "structure_from_the_learned_potentials": {"cell_angstrom": [10.5, 10.5, 30.0], "elements": "O Si O O O Si Si Si Si O O Si O O O O Si O O O O O O Si O Si O O O O O Si O O O O Si O O Si O O Si O Si Si O O O Si Si Si Si O Si Si O Si O O O Si Si O O O O O O O O O O Hf O O O Hf Hf Hf O O O Hf O O O O Hf Hf Hf Hf O Hf Hf O O O O O Hf Hf O O O Hf Hf Hf O O O O O O O Hf O O O O O O O Hf O O Hf Hf Hf O O Hf O O O O Hf O O O O O O Hf Ra O O Dy Dy O Dy O Ra Ra Dy O O O O Ra O O", "tags": "100111011111110000011000110101110111101010111000010100011101000001110001222211122121211111112122112221212221222211121112211212122111221122112212111111111111111111", "positions_angstrom": [[4.75, 9.89, 12.122], [4.524, 10.298, 5.992], [1.972, 4.996, 6.538], [3.479, 0.12, 10.003], [1.608, 5.173, 10.396], [3.098, 3.151, 12.606], [3.104, 3.962, 7.108], [0.409, 5.458, 11.42], [6.059, 9.061, 12.517], [0.924, 8.731, 10.397], [1.262, 5.867, 12.777], [0.802, 9.392, 11.865], [3.883, 1.749, 12.204], [7.407, 4.174, 11.002], [4.598, 0.019, 7.63], [3.506, 0.895, 5.328], [0.924, 6.164, 7.003], [7.426, 4.479, 6.385], [9.435, 8.549, 8.702], [4.126, 8.659, 16.105], [7.379, 10.02, 12.308], [1.912, 10.171, 6.933], [0.801, 6.593, 8.572], [9.848, 1.529, 6.336], [2.082, 10.373, 12.195], [1.662, 7.14, 13.754], [3.828, 8.836, 5.768], [8.448, 1.951, 11.953], [4.62, 3.964, 6.441], [3.661, 3.896, 13.929], [4.2, 6.33, 10.295], [0.014, 7.633, 9.546], [3.237, 8.404, 8.286], [3.569, 3.973, 11.275], [1.189, 6.544, 15.157], [5.684, 0.956, 16.922], [3.556, 0.302, 11.609], [7.57, 10.186, 7.585], [9.936, 4.223, 11.751], [2.565, 8.672, 6.812], [8.023, 3.936, 13.644], [9.697, 3.078, 6.742], [8.456, 3.617, 12.156], [6.083, 7.653, 11.744], [5.57, 7.23, 10.25], [2.15, 1.126, 6.211], [9.974, 0.565, 7.649], [9.91, 5.659, 6.619], [6.497, 2.114, 6.972], [3.201, 5.033, 10.113], [7.138, 0.727, 6.401], [8.571, 0.398, 11.552], [8.919, 4.444, 7.091], [8.658, 4.427, 8.709], [4.135, 9.626, 8.914], [7.277, 4.819, 9.524], [5.334, 8.699, 9.558], [4.556, 7.791, 14.798], [6.092, 4.233, 8.587], [10.006, 10.329, 12.09], [2.488, 2.455, 7.107], [8.942, 10.105, 8.467], [6.124, 3.7, 7.044], [1.508, 7.546, 6.329], [8.492, 1.073, 5.556], [6.829, 6.395, 9.639], [8.575, 0.19, 9.95], [9.996, 6.671, 10.774], [3.309, 4.565, 8.573], [6.03, 0.002, 5.456], [0.724, 1.404, 5.479], [1.606, 2.731, 13.121], [3.635, 2.726, 22.854], [5.385, 3.843, 23.135], [0.138, 5.253, 22.653], [5.379, 5.214, 24.604], [3.633, 6.735, 19.028], [7.141, 0.034, 20.587], [7.034, 5.111, 20.582], [7.138, 1.26, 24.244], [7.136, 0.003, 22.662], [8.767, 1.299, 20.517], [1.884, 10.463, 24.616], [5.424, 2.491, 18.273], [7.133, 7.977, 22.845], [5.611, 1.254, 19.985], [2.43, 4.752, 16.916], [1.921, 9.493, 20.932], [3.757, 0.134, 16.781], [3.631, 0.177, 20.451], [10.441, 5.462, 20.47], [8.962, 2.796, 19.21], [3.624, 5.254, 22.653], [10.443, 0.901, 17.131], [8.889, 3.841, 23.138], [8.882, 5.216, 24.605], [2.145, 1.492, 20.57], [5.352, 4.039, 21.112], [8.891, 10.464, 24.614], [5.386, 10.464, 24.618], [5.383, 9.094, 23.145], [3.851, 5.32, 20.504], [3.632, 0.002, 22.661], [7.154, 9.184, 19.047], [0.138, 2.726, 22.856], [3.629, 6.505, 24.238], [1.886, 3.844, 23.141], [0.405, 0.362, 20.513], [0.137, 0.004, 22.657], [0.132, 7.978, 22.848], [5.389, 2.406, 24.664], [1.878, 7.657, 24.668], [8.884, 4.065, 21.03], [4.133, 4.072, 18.935], [3.505, 1.694, 18.137], [3.637, 1.257, 24.244], [7.135, 3.766, 19.015], [5.566, 6.56, 20.686], [1.732, 10.393, 16.729], [1.888, 2.406, 24.672], [5.383, 7.654, 24.666], [10.322, 9.886, 18.765], [6.171, 6.804, 17.923], [7.13, 6.507, 24.234], [0.32, 1.884, 18.985], [7.128, 5.252, 22.649], [5.314, 7.995, 19.262], [8.884, 9.094, 23.141], [0.138, 1.255, 24.245], [3.488, 0.891, 14.973], [5.157, 6.382, 15.204], [9.098, 8.203, 19.286], [7.14, 2.727, 22.851], [8.879, 7.656, 24.665], [0.353, 7.231, 19.784], [1.87, 4.612, 20.628], [1.881, 9.094, 23.142], [3.631, 7.977, 22.854], [5.735, 3.77, 16.697], [8.461, 6.438, 20.085], [1.882, 5.214, 24.615], [8.887, 2.407, 24.671], [8.897, 9.298, 21.048], [0.132, 6.508, 24.238], [7.574, 9.612, 16.218], [3.956, 9.532, 18.761], [10.224, 4.424, 18.75], [1.402, 0.856, 14.476], [1.994, 3.303, 18.574], [0.818, 8.399, 13.144], [1.688, 4.261, 15.002], [8.584, 1.754, 17.533], [1.544, 7.811, 17.542], [5.857, 2.474, 14.436], [4.498, 5.516, 17.128], [3.236, 7.61, 13.788], [5.797, 8.708, 14.09], [0.87, 2.455, 16.083], [9.084, 7.718, 17.354], [8.136, 5.384, 16.6], [9.892, 0.124, 15.413], [5.36, 9.337, 21.025]]}, "structure_after_r2SCAN": {"cell_angstrom": [10.5, 10.5, 30.0], "elements": "O Si O O O Si Si Si Si O O Si O O O O Si O O O O O O Si O Si O O O O O Si O O O O Si O O Si O O Si O Si Si O O O Si Si Si Si O Si Si O Si O O O Si Si O O O O O O O O O O Hf O O O Hf Hf Hf O O O Hf O O O O Hf Hf Hf Hf O Hf Hf O O O O O Hf Hf O O O Hf Hf Hf O O O O O O O Hf O O O O O O O Hf O O Hf Hf Hf O O Hf O O O O Hf O O O O O O Hf Ra O O Dy Dy O Dy O Ra Ra Dy O O O O Ra O O", "tags": "100111011111110000011000110101110111101010111000010100011101000001110001222211122121211111112122112221212221222211121112211212122111221122112212111111111111111111", "positions_angstrom": [[4.78, 9.806, 12.032], [4.524, 10.298, 5.992], [1.972, 4.996, 6.538], [3.461, 0.114, 9.981], [1.688, 5.226, 10.366], [3.266, 3.135, 12.558], [3.104, 3.962, 7.108], [0.474, 5.464, 11.378], [6.129, 9.055, 12.455], [0.94, 8.738, 10.399], [1.313, 5.903, 12.713], [0.82, 9.407, 11.877], [4.007, 1.722, 12.109], [7.452, 4.225, 11.001], [4.598, 0.019, 7.63], [3.506, 0.895, 5.328], [0.924, 6.164, 7.003], [7.426, 4.479, 6.385], [9.435, 8.549, 8.702], [4.31, 8.701, 16.006], [7.414, 10.067, 12.287], [1.912, 10.171, 6.933], [0.801, 6.593, 8.572], [9.848, 1.529, 6.336], [2.136, 10.35, 12.2], [1.688, 7.158, 13.713], [3.828, 8.836, 5.768], [8.459, 1.99, 11.915], [4.62, 3.964, 6.441], [3.898, 3.861, 13.846], [4.27, 6.353, 10.26], [0.025, 7.643, 9.553], [3.237, 8.404, 8.286], [3.668, 3.974, 11.217], [1.306, 6.49, 15.11], [6.053, 0.973, 16.741], [3.604, 0.273, 11.59], [7.57, 10.186, 7.585], [10.035, 4.184, 11.608], [2.565, 8.672, 6.812], [8.238, 4.026, 13.603], [9.697, 3.078, 6.742], [8.562, 3.658, 12.106], [6.232, 7.67, 11.644], [5.637, 7.25, 10.19], [2.15, 1.126, 6.211], [9.974, 0.565, 7.649], [9.91, 5.659, 6.619], [6.497, 2.114, 6.972], [3.27, 5.055, 10.105], [7.138, 0.727, 6.401], [8.603, 0.438, 11.528], [8.919, 4.444, 7.091], [8.658, 4.427, 8.709], [4.135, 9.626, 8.914], [7.288, 4.83, 9.517], [5.363, 8.713, 9.502], [4.59, 7.81, 14.687], [6.092, 4.233, 8.587], [10.04, 10.37, 12.035], [2.488, 2.455, 7.107], [8.942, 10.105, 8.467], [6.124, 3.7, 7.044], [1.508, 7.546, 6.329], [8.492, 1.073, 5.556], [6.872, 6.413, 9.536], [8.576, 0.214, 9.927], [10.012, 6.661, 10.756], [3.309, 4.565, 8.573], [6.03, 0.002, 5.456], [0.724, 1.404, 5.479], [1.778, 2.759, 13.083], [4.12, 2.792, 22.749], [5.87, 3.909, 23.03], [0.624, 5.319, 22.548], [5.864, 5.28, 24.499], [4.087, 6.75, 18.923], [7.618, 0.05, 20.474], [7.519, 5.125, 20.482], [7.623, 1.326, 24.14], [7.621, 0.069, 22.558], [9.232, 1.335, 20.466], [2.369, 10.529, 24.512], [5.898, 2.5, 18.12], [7.618, 8.043, 22.74], [6.12, 1.284, 19.839], [2.829, 4.774, 16.889], [2.407, 9.546, 20.843], [4.108, 0.18, 16.671], [4.098, 0.236, 20.324], [10.917, 5.496, 20.357], [9.418, 2.824, 19.151], [4.109, 5.32, 22.548], [10.771, 0.871, 17.087], [9.374, 3.907, 23.033], [9.367, 5.282, 24.5], [2.601, 1.533, 20.456], [5.834, 4.08, 21.017], [9.376, 10.53, 24.51], [5.871, 10.53, 24.513], [5.868, 9.16, 23.04], [4.327, 5.338, 20.375], [4.118, 0.068, 22.556], [7.621, 9.202, 18.941], [0.623, 2.792, 22.751], [4.114, 6.571, 24.134], [2.371, 3.91, 23.036], [0.852, 0.369, 20.413], [0.622, 0.07, 22.552], [0.617, 8.044, 22.744], [5.874, 2.472, 24.559], [2.363, 7.723, 24.563], [9.359, 4.094, 20.942], [4.603, 4.074, 18.844], [3.959, 1.715, 18.066], [4.122, 1.323, 24.14], [7.6, 3.817, 18.9], [6.082, 6.576, 20.462], [2.084, 10.463, 16.63], [2.373, 2.472, 24.567], [5.869, 7.72, 24.562], [10.76, 9.892, 18.677], [6.507, 7.044, 17.572], [7.616, 6.573, 24.129], [0.747, 1.88, 18.905], [7.613, 5.318, 22.544], [5.739, 8.046, 19.091], [9.369, 9.16, 23.036], [0.623, 1.321, 24.14], [3.817, 0.933, 14.869], [5.015, 6.329, 15.015], [9.544, 8.199, 19.152], [7.625, 2.794, 22.746], [9.364, 7.722, 24.56], [0.817, 7.259, 19.702], [2.348, 4.63, 20.534], [2.367, 9.16, 23.037], [4.116, 8.043, 22.749], [6.17, 3.82, 16.592], [8.928, 6.43, 19.923], [2.367, 5.28, 24.51], [9.372, 2.473, 24.566], [9.379, 9.33, 20.946], [0.617, 6.574, 24.133], [7.857, 9.467, 16.108], [4.385, 9.575, 18.646], [10.707, 4.424, 18.667], [1.685, 0.909, 14.471], [2.428, 3.294, 18.522], [0.769, 8.384, 13.124], [2.031, 4.284, 15.018], [8.939, 1.745, 17.544], [1.983, 7.805, 17.422], [6.114, 2.448, 14.342], [4.901, 5.535, 17.028], [3.221, 7.76, 13.711], [5.897, 8.645, 14.002], [1.213, 2.489, 16.058], [9.536, 7.72, 17.256], [8.583, 5.327, 16.485], [10.218, 0.177, 15.335], [5.826, 9.384, 20.914]]}, "notes_on_the_results": {"known_limit": "Where our DFT code holds a lanthanide's 4f shell in the core, it uses pslibrary's PAW files with an added f projector. That projector was set by agreement with VASP, so a repeat in VASP isn't wholly independent. "}, "run_times": ["melt and quench of 2 cells with the learned potential PET-MAD, 64 runs (162 atoms): 3,016 to 5,166 s each on 4 vCPUs (AMD EPYC, Intel Xeon).", "r²SCAN relaxation in our DFT code, 126 runs (162 atoms): 286 to 3,027 s each on 16 vCPUs (AMD EPYC, Intel Xeon).", "HSE06 single point in our DFT code, 4 runs (162 atoms): 567 to 840 s each on 16 vCPUs (AMD EPYC)."]}